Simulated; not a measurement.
{"formula": "LaPuCd2As2O2", "space_group": "P4mm", "property": "band gap", "method": {"name": "HSE06, without phonons or spin–orbit coupling", "program": "dft", "known_error": "We have no test on such magnets, and in our tests on four magnetic dioxides of actinides HSE06 missed the measured gap by 0.3 eV on average."}, "notes": ["Whether the gap is direct is judged in the zone of the magnetic cell, which is twice as large as the crystal's primitive cell and folds its bands.", "Spin–orbit coupling, which is left out, splits the 5f bands of plutonium, and may change this gap markedly.", "HSE06 with spin–orbit coupling isn't set up here for magnets.", "The remaining notes are on the crystal's structure and ground state.", "A partly filled 5f shell has several states in r²SCAN, and a calculation can end in one that is up to 0.1 eV per atom above the lowest, with another gap and another ranking of the magnetic orders.", "r²SCAN puts the filled 5f levels of plutonium too high and the empty ones too low, so the real gap may be much wider than r²SCAN's.", "The ground state's two gaps alone don't show whether spin–orbit coupling has inverted the bands.", "r²SCAN can choose the wrong magnetic order, or give one to a crystal that really has none."], "caution": "The crystal's structure or ground state is in some doubt; see the notes after the results.", "values": {"band_gap_eV": 1.55, "gap_type": "direct", "least_direct_gap_eV": 1.55, "band_gap_with_spin_orbit_eV": null}, "structure": {"cell": {"a": 4.2, "c": 9.212}, "sites": [["La", "1a", 0, 0, 0], ["Pu", "1b", 0.5, 0.5, 0.2458], ["Cd", "2c", 0.5, 0, 0.6248], ["As", "1a", 0, 0, 0.4334], ["As", "1b", 0.5, 0.5, 0.822], ["O", "2c", 0.5, 0, 0.1315]], "relaxed_in": "r²SCAN", "starting_structure": "a calculated one from the Open Quantum Materials Database"}, "ground_state": {"method": "r²SCAN", "program": "dft", "energy_above_hull_meV_per_atom": 25, "band_gap_eV": 0.51, "band_gap_with_spin_orbit_eV": 0.19, "magnetic_order": "antiferromagnetic"}, "notes_on_the_results": {"notes": ["The remaining notes are on the crystal's structure and ground state.", "The ground state's moments on plutonium are the spins alone, without the orbital moments that spin–orbit coupling brings. The real moments on plutonium, and their order, may be quite different, or they may vanish."]}, "run_times": {"this_property": ["HSE06 single point with band energies, 2 runs (16 atoms, 32 k-points, bands at 1 k-point, spin-polarised): 5.2 to 19 min each on 16 vCPUs (Intel Xeon).", "PBEsol+U single point, 2 runs (16 atoms, 8 k-points, spin-polarised): 22 to 26 s each on 4 vCPUs (Intel Xeon).", "PBEsol+U search for the lowest filling of the orbitals (16 atoms, 8 k-points, spin-polarised, light settings): 4.9 min on 4 vCPUs (Intel Xeon).", "Together these used 6.8 vCPU-hours."]}}